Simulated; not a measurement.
{"formula": "SrRuO3", "space_group": "Pnma", "property": "dilute substitutional solute", "of": {"solute": "Ga"}, "method": {"name": "r²SCAN supercell, relaxed in a fixed cell and corrected for its strain", "program": "dft", "known_error": "In pure non-magnetic metals, plain r²SCAN missed 22 measured heats of solution by 0.13 eV on average and up to 0.5, 32 changes of volume by 0.6 Å³ and up to 3.8, with transition metals' the worst, and 18 bindings with a vacancy by 0.07 eV and up to 0.2, and all three heats at saturation were 0.3 to 0.7 eV too high; no compound was checked; no magnet was checked in this functional."}, "notes": ["One atom of Ga took the place of one of Ru or Sr or O in a ferromagnetic supercell of 80 atoms that repeats every 11.1 Å, and the atoms were relaxed in the fixed cell. Each of four unlike sites was calculated.", "No site between the atoms was calculated. Each relaxation kept its starting symmetry, so a lower form with less would have been missed. Zero-point motion and the entropy of vibrations are left out.", "An element's sites are numbered in the order in which the structure lists them.", "The remaining notes are on the crystal's structure and ground state.", "Without a U, r²SCAN can turn an insulating oxide or halide with moments into a metal.", "r²SCAN can give a metal moments that are too large, or that the real one lacks, and can choose the wrong order."], "caution": "The crystal's structure or ground state is in some doubt; see the notes after the results.", "values": {"replaces": "Ru", "heat_of_solution_from_its_element_eV": -3.73, "chemical_potential_of_the_replaced_atom_for_that_heat_from_its_element_eV": -1.27, "heat_of_solution_at_saturation_eV": -0.05, "change_of_volume_Å3_per_solute_atom": -2.6}, "structure": {"cell": {"a": 5.544, "b": 7.846, "c": 5.579}, "sites": [["Sr", "4c", 0.0231, 0.25, 0.4966], ["Ru", "4a", 0, 0, 0], ["O", "4c", 0.4957, 0.25, 0.5564], ["O", "8d", 0.2208, 0.5294, 0.721]], "relaxed_in": "r²SCAN", "starting_structure": "a calculated one from the Materials Project"}, "ground_state": {"method": "r²SCAN", "program": "dft", "energy_above_hull_meV_per_atom": 0, "magnetic_order": "ferromagnetic"}, "notes_on_the_results": {"notes": ["Its heat of solution on Ru is −3.73 eV, counted from α-Ga (space group Cmce), so dissolving it gives off heat. That is for the growth of the host that favours the solute most, with a chemical potential, counted from the element at 0 K, of −1.27 eV for Ru, in equilibrium with solid Sr₅Ru₄O₁₅ (structure by analogy). It would be −0.76 eV on Sr, 4.26 eV on O1 and 4.40 eV on O2, in the growth that favours each. So those differences aren't site preferences. In a growth in which the host is poorest in Ru, the Ga prefers the site of Ru to that of Sr by 2.98 eV. In a growth in which the host is poorest in Sr, the Ga prefers the site of Ru to that of Sr by 2.98 eV. In a growth in which the host is poorest in O, the Ga prefers the site of Ru to that of Sr by 2.93 eV. At saturation the heat on Ru is −0.05 eV, with chemical potentials, counted from the elements at 0 K, of −2.70 eV for Ga and −0.28 eV for Ru, in equilibrium with solid Sr₂GaRuO₆ from our own calculations. That heat depends on how stable solid Sr₂GaRuO₆ really is, for which only a predicted structure was used. With little or no cost even then, it may dissolve far beyond the dilute limit, or form a compound that isn't listed.", "Relaxing moves the nearest atoms: 6 O by 0.01 Å inwards on average. By the cell's stress and the host's bulk modulus, each atom of Ga would shrink the crystal by 2.6 Å³, or 21% of a mean atom's volume. The Ga has next to no moment. It changes the crystal's net moment by −1.00 μB.", "The remaining notes are on the crystal's structure and ground state.", "The ground state leaves out spin–orbit coupling, which is strong on Ru, and can change or remove the moments, and with them the order and any gap."]}, "run_times": {"this_property": ["Choice of a supercell: 3 s on 16 vCPUs (AMD EPYC).", "r²SCAN single point (20 atoms, 576 k-points, spin-polarised): 87 s on 4 vCPUs (Intel Xeon 6975P-C).", "r²SCAN single point, 5 runs (spin-polarised): from 32 s (20 atoms, 576 k-points) to 9.1 min (80 atoms, 144 k-points) on 16 vCPUs (AMD EPYC), summing to 22 min.", "r²SCAN single point (80 atoms, 144 k-points, spin-polarised): 6.7 min on 32 vCPUs (AMD EPYC).", "r²SCAN relaxation in a fixed cell, 8 runs (80 atoms, 16 k-points, spin-polarised): from 79 s (5 steps) to 3.5 min (7 steps) on 16 vCPUs (AMD EPYC), summing to 19 min.", "Together these used 15 vCPU-hours.", "Its runs, timed or not, include those on the perfect crystal, but not any shared ones behind its elements' energies and its competing phases."]}}